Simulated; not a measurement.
{"formula": "CaLa2Ni4Al2", "space_group": "C2/m", "property": "orbital make-up of the electronic states", "method": {"name": "r²SCAN, with Löwdin's projections of the states", "program": "our DFT code", "known_error": "In our tests on 61 crystals, our DFT code and VASP agreed within 0.05 eV on a centre and 1 point on a share nine times in ten, but another choice of orbitals often changes a share by 10 to 60% of itself, and typically moves a centre by 0.1 eV, or by 0.3 for an early metal's d and 0.7 for a metal's p."}, "notes": ["Our DFT code projects the states on free atoms' orbitals, made orthogonal by Löwdin's method, and our own script averages over energy, so counts and shares are approximate.", "A shell's centre is the mean energy of the middle 80% of its filled states, over all its element's atoms, and its marks are the means around their 10% and 90% points. Its count includes its share of the bonds, so a formally empty shell has one too.", "Energies are from the Fermi level, and states are counted down to −12 eV, or −17 for La 5d and Al 3p. A shell may have gaps between its marks, so its centre is a mean and needn't be a level. Weight in a distant band can pull a mark far out, and the centre too.", "Densities of states are of both spins, and are converged to about 5%, except beside narrow peaks and in dips. Those at the Fermi level are averaged over about 0.1 eV, so beside a steep edge they take in its tail.", "The rest of the states lies in shells that aren't named, such as most elements' outer s, or in no orbital, as between the atoms. Most metals' empty p shells aren't projected on, so their neighbours' counts and shares take in part of that weight.", "The empty d shell of Ca is projected on for the shares, and not for the counts.", "The d shells of Ca and La are wide enough to take in part of the neighbours' states, so their weight in the filled states and at the Fermi level can be too high.", "The f shell of La is empty in the free atom, so its count is mixed in from other states, and its weight in the filled states and at the Fermi level depends much on the projection."], "values": {"filled_shells": {"La 5d": {"electrons_per_atom": 2.4, "centre_eV": -2.03, "lower_mark_eV": -4.7, "upper_mark_eV": -0.3}, "La 4f": {"electrons_per_atom": 0.2, "centre_eV": -1.53, "lower_mark_eV": -3.1, "upper_mark_eV": -0.3}, "Ni 3d": {"electrons_per_atom": 8.9, "centre_eV": -1.83, "lower_mark_eV": -2.9, "upper_mark_eV": -0.9}, "Al 3p": {"electrons_per_atom": 2.5, "centre_eV": -2.54, "lower_mark_eV": -4.7, "upper_mark_eV": -0.4}}, "states_at_the_fermi_level_per_eV_per_atom": 0.58, "mean_states_per_eV_per_atom_in_ranges_from_the_fermi_level": {"−1.5 to 0 eV": 1.14, "−0.3 to 0 eV": 0.65, "0 to 0.3 eV": 0.56, "0 to 1.5 eV": 0.7}, "shares_at_the_fermi_level_percent": {"Ni 3d": 31, "La 5d": 29, "Al 3p": 18, "Ca 3d": 5, "La 4f": 2, "the rest": 14}, "states_at_the_fermi_level_per_eV_per_atom_of_its_element": {"Ca 3d": 0.25, "La 5d": 0.77, "La 4f": 0.065, "Ni 3d": 0.41, "Al 3p": 0.46}}, "structure": {"cell": {"a": 10.403, "b": 4.164, "c": 8.23, "beta": 98.78}, "sites": [["Ca", "2a", 0, 0, 0], ["La", "4i", 0.3806, 0, 0.6236], ["Ni", "4i", 0.0909, 0, 0.6396], ["Ni", "4i", 0.2543, 0, 0.911], ["Al", "4i", 0.3202, 0, 0.2055]], "relaxed_in": "r²SCAN", "starting_structure": "a calculated one from the Open Quantum Materials Database"}, "ground_state": {"method": "r²SCAN", "program": "our DFT code", "energy_above_hull_meV_per_atom": 30, "magnetic_order": "none"}, "notes_on_the_results": {"notes": ["Within 1.5 eV of the Fermi level the density of states, per eV and atom and averaged over about 0.1 eV, is highest (2.36) at the lower end of that range. Within 1.5 eV of the Fermi level it is lowest (0.54) at +0.25 eV."]}, "run_times": {"this_property": ["Our DFT code, r²SCAN single point with density of states, 2 runs (9 atoms, 405 k-points, 2,312-point k-mesh for the density of states): 44 to 48 s each on 16 vCPUs (AMD EPYC).", "Of these, the runs added for the analysis of the shells (methods run: r²SCAN) used 12 vCPU-minutes.", "Of these, the runs added for the analysis of the Fermi level (methods run: r²SCAN) used 13 vCPU-minutes.", "A calculation may also rest on runs that weren't added for it."]}}